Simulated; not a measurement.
{"formula": "Ba2H2Se", "space_group": "P-3m1", "property": "band gap", "method": {"name": "HSE06, without phonons or spin–orbit coupling, but for the values that name the coupling", "program": "dft", "known_error": "In our tests on 150 semiconductors to which it gave 1 to 4 eV, HSE06 missed the measured gap by 0.3 eV on average, and was up to about 1 eV too narrow in ionic ones."}, "structure": {"cell": {"a": 4.565, "c": 7.487}, "sites": [["Ba", "2d", "1/3", "2/3", 0.2585], ["H", "2d", "1/3", "2/3", 0.6194], ["Se", "1a", 0, 0, 0]], "relaxed_in": "r²SCAN+rVV10", "starting_structure": "a calculated one from the Alexandria database"}, "values": {"band_gap_eV": 2.9, "gap_type": "indirect", "valence_top_at": "Γ", "conduction_bottom_at": "M", "least_direct_gap_eV": 3.29, "least_direct_gap_at": "M", "band_gap_with_spin_orbit_eV": 2.88}, "ground_state": {"method": "r²SCAN+rVV10", "program": "dft", "energy_above_hull_meV_per_atom": 40, "band_gap_eV": 2.23, "magnetic_order": "none"}, "notes_on_the_results": {"notes": ["The gap with spin–orbit coupling is HSE06's, less the 0.02 eV that the coupling takes from the gap in r²SCAN on this structure."]}, "run_times": {"this_property": ["HSE06 single point with band energies (5 atoms, 75 k-points, bands at 6 k-points): 6 s on 16 vCPUs (AMD EPYC).", "r²SCAN single point, 2 runs (5 atoms): 3 s (75 k-points) and 3 s (320 k-points) on 4 vCPUs (AMD EPYC).", "r²SCAN single point with band energies, 2 runs (5 atoms, 75 k-points): 3 s (bands at 21 k-points) and 4 s (bands at 68 k-points) on 4 vCPUs (AMD EPYC).", "r²SCAN+SOC single point with band energies (5 atoms, 75 k-points, with a search for the band edges over many further k-points): 7 s on 16 vCPUs (Intel Xeon).", "Together these used 4.3 vCPU-minutes.", "Of these, the runs added for a study of the band edges with spin–orbit coupling (methods run: r²SCAN, r²SCAN+SOC) used 2.7 vCPU-minutes.", "A calculation may also rest on runs that weren't added for it."]}}